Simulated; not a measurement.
{"formula": "PdAu", "space_group": "P2/m", "property": "optical response and colour of a metal", "method": {"name": "r²SCAN", "program": "dft", "known_error": "In our tests on 21 metals, its reflectance near 633 nm missed the measured one by 4 percentage points in the median, but by 19 to 28 in copper, TiN and AuAl₂, and in an earlier test by 38 in VN."}, "notes": ["The spectrum is that of independent particles, without local fields or spin–orbit coupling. The free electrons' damping isn't calculated, but taken as 0.1 eV. The transitions between bands are smeared by 0.1 eV, and their lifetimes, which would smooth peaks and dips, are left out.", "A reflectance is a flat surface's at normal incidence, and the colour is that of its mirror reflection in daylight. They and ε are means over polarisations. The film is free-standing and has that mean ε, and the sunlight is AM1.5G. The sphere is far smaller than the wavelength, and a value for a range is a mean over photon energy.", "r²SCAN puts the filled d bands of Au too high, so any transitions from them begin too low, in a true metal by some tenths of an eV.", "The lowest plasmon is taken as the first energy at which ε₁ rises through zero with an ε₂ under 2, or under 5 if that zero is sharp. The strongest peak of energy loss can lie far higher. Over 8 eV ε₁ often grazes zero, so the plasmon can be many eV wide, and another zero could have counted. Its energy hasn't been tested against measurement."], "caution": "The crystal's structure or ground state is in some doubt; see the notes after the results.", "values": {"unscreened_plasma_energy_of_free_electrons_eV": 5.68, "least_unscreened_plasma_energy_over_polarisations_eV": 5.02, "polarisation_of_plasmon_and_onset": "in the direction in which the crystal conducts best", "lowest_plasmon_eV": 23.0, "interband_onset_eV": null, "reflectance_percent": {"450 nm": 52, "550 nm": 57, "633 nm": 61, "650 nm": 61}, "permittivity_at_633_nm": {"ε1": -7.0, "ε2": 18}, "interband_ε2": {"0.5 eV": 41, "0.75 eV": 35, "1 eV": 35, "1.25 eV": 27, "1.5 eV": 22, "2 eV": 17, "3 eV": 11, "5 eV": 5.1}, "plasmonic_quality_−ε1/ε2_at_633_nm": 0.39, "colour_CIELAB": {"L*": 80, "a*": 1, "b*": 5, "C*": 5}, "sunlight_absorbed_by_an_opaque_piece_percent": 36, "daylight_through_a_10_nm_film_percent": 27, "width_of_hyperbolic_range_eV": 0.0, "absorption_of_a_small_sphere_in_water_um2_per_um3": {"400 to 700 nm": 19, "700 to 1350 nm": 5.1}, "mean_interband_ε2_from_800_to_2500_nm": 32}, "structure": {"cell": {"a": 4.879, "b": 2.83, "c": 7.26, "beta": 103.97}, "sites": [["Pd", "1a", 0, 0, 0], ["Pd", "2m", 0.2323, 0, 0.6673], ["Au", "1e", 0.5, 0.5, 0], ["Au", "2n", 0.2644, 0.5, 0.3332]], "relaxed_in": "r²SCAN", "starting_structure": "a calculated one from the Open Quantum Materials Database"}, "ground_state": {"method": "r²SCAN", "program": "dft", "energy_above_hull_meV_per_atom": 24, "magnetic_order": "none"}, "notes_on_the_results": {"notes": ["The free electrons' plasma energy is 5.68 eV (6.5 along b, 5.5 at 26° from a and 5.0 at 12° from c). The plasmon is given for light polarised in the direction in which the crystal conducts best. That polarisation's ε₁ first rises through zero at 6.81 eV, but with an ε₂ of 3.6 that is too damped to count as a plasmon. With such a loss a zero counts only if its width is under a fifth of its energy, and this one's width is more than that energy. The lowest zero that is sharp, or has little loss, is the plasmon at 23.00 eV.", "For light polarised in the direction in which the crystal conducts best, the ε₂ of the transitions between bands is already over 1 at 0.3 eV, the lowest energy that is looked at, so no onset is given. A clear window, in which it stays under 1 just above the plasmon, is looked for only where the plasmon lies under 5 eV.", "At 633 nm, depending on the polarisation, the reflectance runs from 59 to 62%, a contrast of 3 points.", "The absorption of a small sphere of it in water has no strong, clear peak between 0.5 and 5 eV, but rises to 86 μm² per μm³ by 5 eV. The sphere's plasmon needs ε₁ near −3.5 and a small ε₂.", "From 5.85 eV to 6.80 eV, ε₁ is negative for one polarisation and positive for another. But to count as hyperbolic it has to be larger in size than ε₂ in both, and no such range is 0.05 eV wide. Within that stretch it comes nearest at 6.39 eV, where ε is −0.33 + 3.9i along b and 0.33 + 3.9i at 7° from a.", "The remaining notes are on the crystal's structure and ground state.", "The crystal lies 24 meV per atom above another structure of this formula, one from our own calculations in space group I4_1/amd."]}, "run_times": {"this_property": ["r²SCAN single point with independent-particle optics (6 atoms, 594 k-points, 297-point k-mesh for the optics, 103 bands, k·p interpolation between the k-points): 2.6 min on 4 vCPUs (Intel Xeon)."]}}